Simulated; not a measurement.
{"formula": "AgGaP2Se6", "space_group": "P-31c", "property": "one free layer's structure and bands, and the energy to peel it off the crystal", "method": {"name": "r²SCAN+rVV10, with HSE06 for the gap that is marked so", "program": "dft", "known_error": "In our tests its exfoliation energies lay within the wide scatter of measurements for three crystals and 35% under the one measurement for a fourth, the gaps of 11 monolayers were on average a fifth narrower than tunnelling spectra give on a substrate (which itself narrows them), and the ionisation energies of three dichalcogenides were within 0.15 eV of the usual values on a substrate, so that with the narrow gaps their affinities came out 0.4 to 0.6 eV too large, while wide-gap BN's ionisation energy was 1.5 eV too small. Those tests were all without HSE06."}, "notes": ["The layer's values leave out spin–orbit coupling.", "The shortest contact between the crystal's layers is Se–Se.", "The layer was relaxed with about 14 Å of vacuum between its images, keeping its symmetry, and wasn't tested for distortions or unstable vibrations. Its cell is converged to about 0.3% by its stress, with any steps made between relaxations in fixed cells.", "The space group and the ground state are the bulk crystal's, as are the sizes of the errors in the later notes, though their warnings about the method hold for the layer too.", "The remaining notes are on the crystal's structure and ground state.", "A real form can lie above another if it is made at high pressure or temperature. DFT can also misrank two forms, as r²SCAN puts rutile above anatase, and hcp Co above bcc.", "r²SCAN+rVV10 puts Cu's and Ag's filled d levels too high, so such a compound's gap is typically 0.6 to 1.1 eV too narrow, and can close."], "caution": "Some of these results are doubtful; see the notes after them.", "structure": {"free_layer": {"layer_group_in_its_standard_setting": "p312", "cell": {"a": 6.372, "b": 6.372, "gamma": 120.0}, "columns": ["element", "x", "y", "height_Å"], "atoms": [["Ag", 0.6667, 0.3333, 0.0], ["Ga", 0.0, 0.0, 0.0], ["P", 0.3333, 0.6667, -1.117], ["P", 0.3333, 0.6667, 1.117], ["Se", 0.0181, 0.6988, -1.711], ["Se", 0.3012, 0.3193, -1.711], ["Se", 0.6807, 0.9819, -1.711], ["Se", 0.0181, 0.3193, 1.711], ["Se", 0.3012, 0.9819, 1.711], ["Se", 0.6807, 0.6988, 1.711]], "relaxed_in": "r²SCAN+rVV10"}, "bulk_crystal": {"cell": {"a": 6.372, "c": 13.404}, "sites": [["Ag", "2c", "1/3", "2/3", 0.25], ["Ga", "2a", 0, 0, 0.25], ["P", "4f", "1/3", "2/3", 0.6665], ["Se", "12i", 0.0171, 0.32, 0.6222]], "relaxed_in": "r²SCAN+rVV10", "starting_structure": "a measured one from the Crystallography Open Database"}}, "values": {"exfoliation_energy_meV_per_Å2": 17.1, "exfoliation_energy_meV_per_atom": 60, "layer_band_gap_eV": 1.31, "layer_gap_is_direct": null, "layer_least_direct_gap_eV": 1.4, "layer_least_direct_gap_at": "Γ", "layer_band_gap_hse06_eV": 1.86, "layer_ionisation_energy_eV": 5.65, "layer_electron_affinity_eV": 4.34, "layer_magnetic_order": "none", "layer_thickness_between_outermost_nuclei_Å": 3.42, "layer_strain_when_freed_percent": 0.0, "layer_spacing_in_the_crystal_Å": 6.7, "shortest_contact_between_layers_Å": 3.83}, "ground_state": {"method": "r²SCAN+rVV10", "program": "dft", "energy_above_hull_meV_per_atom": 6, "magnetic_order": "none"}, "notes_on_the_results": {"notes": ["The layer's gap comes out indirect, with its valence top at K and its conduction bottom at Γ, but by under 0.1 eV, too little for the method to settle.", "In HSE06, by the DFT code, at the same positions and without spin–orbit coupling, the layer's gap is 1.86 eV, indirect by 0.10 eV. The crystal's gap in HSE06 is 1.36 eV.", "The remaining notes are on the crystal's structure and ground state.", "The crystal lies 6 meV per atom above another structure of this formula, a measured one (COD 1509346) in space group Pbca."]}, "run_times": {"this_property": ["r²SCAN+rVV10 single point, 3 runs: from 14 s (10 atoms, 16 k-points, cell with vacuum) to 24 s (20 atoms, 75 k-points) on 4 vCPUs (AMD EPYC), summing to 56 s.", "r²SCAN+rVV10 single point, 6 runs (20 atoms, 75 k-points): 10 to 26 s each on 16 vCPUs (AMD EPYC), summing to 1.9 min.", "r²SCAN+rVV10 relaxation in a fixed cell (10 atoms, 25 k-points, cell with vacuum, 4 steps): 24 s on 4 vCPUs (AMD EPYC).", "r²SCAN+rVV10 single point with band energies, 2 runs (10 atoms, 16 k-points, cell with vacuum): 31 s (bands at 17 k-points) and 35 s (bands at 18 k-points) on 4 vCPUs (AMD EPYC).", "HSE06 single point with band energies, 2 runs (48 k-points): 66 s (20 atoms, bands at 2 k-points) and 71 s (10 atoms, bands at 6 k-points) on 32 vCPUs (AMD EPYC).", "Together these used 1.9 vCPU-hours."]}}